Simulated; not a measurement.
{"formula": "Mn2AmCmO6", "space_group": "Pmn2_1", "property": "Bader charges", "method": {"name": "r²SCAN+U (U = 1.7 eV on Mn), with Bader's analysis of the density", "program": "our DFT code", "known_error": "In our tests on over 100 crystals, our DFT code's and VASP's mean charges of an element differed by 0.01 e in the median, and by about 0.3 e at most, in perchlorates, where our DFT code's match a calculation with all the electrons."}, "notes": ["A Bader charge is not an oxidation state: in a salt it's usually smaller, and in an alloy it also counts how the atoms share the space.", "Our own script averages the atoms' charges, and gives any maximum of the density on a bond between two like atoms of a non-metal or metalloid to those atoms.", "Electrons between the atoms, as in an electride, count as an atom's unless the density has a maximum there.", "The values leave out spin–orbit coupling.", "The remaining notes are on the crystal's structure and ground state.", "Nearly all the compounds of Am and Cm from which the hull is built are copies of like elements' compounds, so a missing competing phase is likelier than usual.", "A partly filled 5f shell has several states in r²SCAN, and a calculation can end in one that is up to 0.1 eV per atom above the lowest, with another gap and another ranking of the magnetic orders. In our tests against measurement, r²SCAN bound trivalent americium too weakly, by about 0.8 eV for each Am atom, and tetravalent by 0.4. So it can make americium divalent where it really isn't.", "The ground state's moments on americium are the spins alone, without the orbital moments that spin–orbit coupling brings. In trivalent americium, the usual kind, the orbital moment cancels the spin, so americium may really have no moment.", "r²SCAN puts the filled 5f levels of americium too high and the empty ones too low, which can close a gap, and then makes its magnetic order unreliable.", "r²SCAN+U can choose the wrong magnetic order, or give one to a crystal that really has none."], "caution": "The crystal's structure or ground state is in some doubt; see the notes after the results.", "values": {"mean_charges_e": {"Mn": 1.79, "Am": 2.1, "Cm": 2.13, "O": -1.3}, "mean_basin_volumes_Å3": {"Mn": 7.7, "Am": 16.7, "Cm": 16.3, "O": 11.9}}, "structure": {"cell": {"a": 7.534, "b": 5.879, "c": 5.403}, "sites": [["Mn", "4b", 0.2498, 0.2475, 0], ["Am", "2a", 0, 0.8192, 0.0105], ["Cm", "2a", 0, 0.3263, 0.4855], ["O", "2a", 0, 0.2244, 0.906], ["O", "2a", 0, 0.7235, 0.5933], ["O", "4b", 0.2043, 0.5727, 0.2103], ["O", "4b", 0.2055, 0.0739, 0.2941]], "relaxed_in": "r²SCAN+U (U = 1.7 eV on Mn)", "starting_structure": "a guess, made by putting other elements into another crystal's structure, with its cell estimated from like compounds, by learned potentials and a fit to DFT's volumes"}, "ground_state": {"method": "r²SCAN+U", "program": "our DFT code", "energy_above_hull_meV_per_atom": 9, "magnetic_order": "ferrimagnetic", "kind_of_order_is_decided_in_this_method": false}, "notes_on_the_results": {"notes": ["The remaining notes are on the crystal's structure and ground state.", "The crystal comes out as a metal with its U, which suits insulators: a U favours moments, and an order of charges or orbitals that would open a gap can be missed.", "Spin–orbit coupling takes the ground state's density of states at the Fermi level from 0.03 to 0.24 per eV per atom."]}, "run_times": {"this_property": ["Our DFT code, r²SCAN+U single point with Bader charges (20 atoms, 392 k-points, spin-polarised): 3.6 min on 16 vCPUs (Intel Xeon)."]}}